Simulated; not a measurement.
{"formula": "Sn2SiS4", "space_group": "P2_1/c", "property": "spin–orbit splittings at the band edges", "method": {"name": "r²SCAN with spin–orbit coupling", "program": "dft", "known_error": "In our tests on 11 semiconductors with no atom heavier than tellurium, r²SCAN's split-off energies were typically 5% under the measured ones (in Carrier and Wei, arXiv:cond-mat/0403409), while its gaps are usually too narrow, and its spin splittings have had only one test against measurement (Sakano et al., arXiv:1205.3005)."}, "notes": ["The bands, and so the gap, were made self-consistent with spin–orbit coupling, with no atom moved.", "The crystal has an inversion, which with time reversal keeps every level twofold, so no band's spins are split.", "Coordinates of k are in the reciprocal axes of the conventional cell.", "The remaining notes are on the crystal's structure and ground state.", "The gap in r²SCAN+rVV10 is typically 20 to 30% too narrow, by our tests."], "structure": {"cell": {"a": 8.238, "b": 8.309, "c": 11.225, "beta": 117.19}, "sites": [["Sn", "4e", 0.0059, 0.2409, 0.3932], ["Sn", "4e", 0.4503, 0.1519, 0.6955], ["Si", "4e", 0.2946, 0.7152, 0.48], ["S", "4e", 0.0652, 0.6313, 0.9139], ["S", "4e", 0.2469, 0.5364, 0.599], ["S", "4e", 0.3037, 0.6199, 0.3058], ["S", "4e", 0.4516, 0.1792, 0.3961]], "relaxed_in": "r²SCAN+rVV10", "starting_structure": "a calculated one from the Materials Project"}, "values": {"r²SCAN_gap_without_the_coupling_eV": 2.2, "r²SCAN_gap_with_the_coupling_eV": 2.17, "valence_top_at": "near k = (0.44, 0, 0.17)", "conduction_bottom_at": "near k = (0.42, 0.42, 0.12)", "valence_spin_splitting_meV": 0, "valence_spin_splitting_coefficient_α_eV_Å": 0, "conduction_spin_splitting_meV": 0, "conduction_spin_splitting_coefficient_α_eV_Å": 0}, "measured": ["Measured: band gap 2.0 eV (monoclinic)."], "ground_state": {"method": "r²SCAN+rVV10", "program": "dft", "energy_above_hull_meV_per_atom": 6, "magnetic_order": "none"}, "notes_on_the_results": {"notes": ["Without the coupling, neither edge is a threefold level that lies clear of the other bands, so no split-off energy is given."]}, "run_times": {"this_property": ["r²SCAN single point (28 atoms, 18 k-points): 15 s on 4 vCPUs (AMD EPYC).", "r²SCAN single point (28 atoms, 60 k-points): 10 s on 16 vCPUs (AMD EPYC).", "r²SCAN single point with band energies, 5 runs (28 atoms, 18 k-points): from 9 s (bands at 10 k-points) to 20 s (bands at 52 k-points) on 16 vCPUs (AMD EPYC), summing to 64 s.", "r²SCAN+SOC single point with band energies (28 atoms, 18 k-points, with a search for the band edges over many further k-points): 31 s on 16 vCPUs (AMD EPYC).", "Together these used 29 vCPU-minutes."]}}